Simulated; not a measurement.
{"formula": "WPd12Ga3", "space_group": "P4/mmm", "property": "plasma frequency and Fermi velocity", "method": {"name": "r²SCAN", "program": "The DFT code and BoltzTraP2 26.3.1", "known_error": "In our tests on 28 metals, its plasma frequencies missed the measured ones by 13% in the median and were mostly too high, most of all in the magnets Fe and FeSn, at 1.7 and 2.6 times the measured."}, "notes": ["BoltzTraP2 interpolated the bands from 1467 irreducible k-points. The sums over the Fermi surface are at 300 K, without spin–orbit coupling. The plasma frequency is Drude's, unscreened. All electrons are taken to have one mean free path λ, which isn't calculated. Correlations that make electrons heavier are left out."], "values": {"plasma_frequency_eV": 2.61, "rms_fermi_velocity_1e5_m_per_s": 2.88, "resistivity_times_mean_free_path_1e-16_ohm_m2": 24.3, "lowest_plasma_frequency_eV": 1.63, "highest_plasma_frequency_eV": 2.98, "resistivity_times_mean_free_path_along_best_axis_1e-16_ohm_m2": 19.5, "resistivity_times_mean_free_path_along_worst_axis_1e-16_ohm_m2": 48.2}, "structure": {"cell": {"a": 3.885, "c": 15.628}, "sites": [["W", "1a", 0, 0, 0], ["Pd", "1c", 0.5, 0.5, 0], ["Pd", "1d", 0.5, 0.5, 0.5], ["Pd", "2h", 0.5, 0.5, 0.2474], ["Pd", "4i", 0, 0.5, 0.121], ["Pd", "4i", 0, 0.5, 0.3751], ["Ga", "1b", 0, 0, 0.5], ["Ga", "2g", 0, 0, 0.2604]], "relaxed_in": "r²SCAN", "starting_structure": "a calculated one from the Alexandria database"}, "ground_state": {"method": "r²SCAN", "program": "dft", "energy_above_hull_meV_per_atom": 40, "magnetic_order": "none"}, "notes_on_the_results": {"notes": ["The plasma frequency is 2.98 eV in the ab plane and 1.63 along c, with a root mean square of 2.61. On their own k-mesh, these sums have 0.46 states per eV and atom at the Fermi level.", "The resistivity times λ is 19.5 × 10⁻¹⁶ Ω m² in the ab plane and 48.2 along c, with a harmonic mean of 24.3."]}, "run_times": {"this_property": ["r²SCAN single point with band energies, 11 runs (16 atoms, 196 k-points): from 16 s (bands at 44 k-points) to 80 s (bands at 598 k-points) on 16 vCPUs, summing to 7.5 min.", "BoltzTraP2, band interpolation and Boltzmann transport, 5 runs (16 atoms, 12 bands): from 3 s (44 irreducible k-points) to 22 s (1,467 irreducible k-points) on 4 vCPUs (AMD EPYC), summing to 37 s.", "Together these used 2.0 vCPU-hours."]}}